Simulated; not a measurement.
{"formula": "Ba2CuZn", "space_group": "Amm2", "property": "orbital make-up of the electronic states", "method": {"name": "r²SCAN, with Löwdin's projections of the states", "program": "our DFT code", "known_error": "In our tests on 61 crystals, our DFT code and VASP agreed within 0.05 eV on a centre and 1 point on a share nine times in ten, but another choice of orbitals often changes a share by 10 to 60% of itself, and typically moves a centre by 0.1 eV, or by 0.3 for an early metal's d and 0.7 for a metal's p."}, "notes": ["Our DFT code projects the states on free atoms' orbitals, made orthogonal by Löwdin's method, and our own script averages over energy, so counts and shares are approximate.", "A shell's centre is the mean energy of the middle 80% of its filled states, over all its element's atoms, and its marks are the means around their 10% and 90% points. Its count includes its share of the bonds, so a formally empty shell has one too.", "In our tests against measurement (in arXiv:1505.05245 and arXiv:2007.11150), r²SCAN put the d states of Zn and Cd 1.6 to 3.2 eV too high.", "Energies are from the Fermi level, and states are counted down to −12 eV, or −17 for Ba 5p and Zn 3d. A shell may have gaps between its marks, so its centre is a mean and needn't be a level. Weight in a distant band can pull a mark far out, and the centre too.", "Densities of states are of both spins, and are converged to about 5%, except beside narrow peaks and in dips. Those at the Fermi level are averaged over about 0.1 eV, so beside a steep edge they take in its tail.", "The rest of the states lies in shells that aren't named, such as most elements' outer s, or in no orbital, as between the atoms. Most metals' empty p shells aren't projected on, so their neighbours' counts and shares take in part of that weight.", "The empty d shell of Ba is projected on for the shares, and not for the counts.", "The d shell of Ba is wide enough to take in part of the neighbours' states, so its weight at the Fermi level can be too high.", "These states are calculated without spin–orbit coupling, which would split Ba 5p."], "structure": {"cell": {"a": 4.577, "b": 4.701, "c": 12.946}, "sites": [["Ba", "2a", 0, 0, 0], ["Ba", "2b", 0.5, 0, 0.2744], ["Cu", "2a", 0, 0, 0.6776], ["Zn", "2b", 0.5, 0, 0.5883]], "relaxed_in": "r²SCAN", "starting_structure": "a calculated one from the Alexandria database"}, "values": {"filled_shells": {"Ba 5p": {"electrons_per_atom": 6.0, "centre_eV": -14.39, "lower_mark_eV": -14.6, "upper_mark_eV": -14.2}, "Cu 3d": {"electrons_per_atom": 9.9, "centre_eV": -2.89, "lower_mark_eV": -3.0, "upper_mark_eV": -2.7}, "Zn 3d": {"electrons_per_atom": 10.0, "centre_eV": -7.4, "lower_mark_eV": -7.5, "upper_mark_eV": -7.4}}, "states_at_the_fermi_level_per_eV_per_atom": 0.78, "mean_states_per_eV_per_atom_in_ranges_from_the_fermi_level": {"−1.5 to 0 eV": 0.5, "−0.3 to 0 eV": 0.83, "0 to 0.3 eV": 0.73, "0 to 1.5 eV": 1.22}, "shares_at_the_fermi_level_percent": {"Ba 5d": 64, "Cu 3d": 2, "the rest": 34}, "states_at_the_fermi_level_per_eV_per_atom_of_its_element": {"Ba 5d": 1.0, "Cu 3d": 0.051, "Zn 3d": 0.006}}, "ground_state": {"method": "r²SCAN", "program": "our DFT code", "energy_above_hull_meV_per_atom": 56, "magnetic_order": "none"}, "notes_on_the_results": {"notes": ["Within 1.5 eV of the Fermi level the density of states, per eV and atom and averaged over about 0.1 eV, is highest (1.92) at +0.65 eV. It stays above half of that from +0.28 to +1.23 eV. Within 1.5 eV of the Fermi level it is lowest (0.076) at −1.45 eV.", "The remaining notes are on the crystal's structure and ground state.", "Another structure of this formula, one from OQMD in space group P6_3/mmc, lies 49 meV per atom below the crystal."]}, "run_times": {"this_property": ["Our DFT code, r²SCAN single point with density of states, 2 runs (4 atoms, 8×8×8 k-mesh, 3,150-point k-mesh for the density of states): 21 to 27 s each on 16 vCPUs (Intel Xeon).", "Of these, the runs added for the analysis of the shells (methods run: r²SCAN) used 7.2 vCPU-minutes.", "Of these, the runs added for the analysis of the Fermi level (methods run: r²SCAN) used 5.6 vCPU-minutes.", "A calculation may also rest on runs that weren't added for it."]}}